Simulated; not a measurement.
{"series": "Ions by the loss of NH2 from MF3(NH2), in the gas", "what_changes": "the central atom, M", "about": "These values are gathered from the members' own records, and the series may have further members that aren't given here. A pair of members is compared in the methods that have both. The methods disagree on it if two put it in opposite orders, each by more than any stated margin, and it's otherwise too close to tell if one is within that margin. Signs are counted likewise. A percentage is null where the mean size is within the margin. Agreement between methods doesn't show that they're right.", "quantities": [{"quantity": "the threshold at 0 K of dissociative attachment, with the electron on what is lost, in eV", "methods_and_checks": ["A threshold is the least energy that an electron has to bring for the parts at rest, with no barrier or resonance calculated, and a negative one means that the step gives out energy. Single points in PySCF, in a triple-zeta basis with diffuse functions (quadruple zeta for CCSD(T)), on ωB97X-D3(BJ) structures, with a shared spin–orbit shift and, unless the value is vertical, zero-point energy. A member may never have been made. Each ion has the lowest form that any start reached. Other isomers weren't searched for, and may lie lower. Thresholds of attachment aren't checked against measurements."], "members": [{"member": "e⁻ + TiF3(NH2) → TiF3 + NH2⁻", "ωB97M-V": 2.75, "PBE0-D3(BJ)": 2.91, "r²SCAN-D4": 3.13, "B2GP-PLYP-D3(BJ)": 2.91, "CCSD(T)": 2.9}, {"member": "e⁻ + ZrF3(NH2) → ZrF3 + NH2⁻", "ωB97M-V": 3.69, "PBE0-D3(BJ)": 3.71, "r²SCAN-D4": 3.66, "B2GP-PLYP-D3(BJ)": 3.71, "CCSD(T)": 3.65}, {"member": "e⁻ + HfF3(NH2) → HfF3 + NH2⁻", "ωB97M-V": 4.0, "PBE0-D3(BJ)": 3.97, "r²SCAN-D4": 3.93, "B2GP-PLYP-D3(BJ)": 3.99, "CCSD(T)": 3.9}, {"member": "e⁻ + TaF3(NH2) → TaF3 + NH2⁻", "ωB97M-V": 2.99, "PBE0-D3(BJ)": 3.25, "r²SCAN-D4": 3.31, "B2GP-PLYP-D3(BJ)": 3.07, "CCSD(T)": 2.88}, {"member": "e⁻ + MoF3(NH2) → MoF3 + NH2⁻", "ωB97M-V": 2.2, "PBE0-D3(BJ)": 2.32, "r²SCAN-D4": 2.4, "B2GP-PLYP-D3(BJ)": 2.28, "CCSD(T)": 2.15}, {"member": "e⁻ + WF3(NH2) → WF3 + NH2⁻", "note": "The doublet of WF3 lies too close to its quartet to be sure of its spin.", "ωB97M-V": 3.14, "PBE0-D3(BJ)": 3.01, "r²SCAN-D4": 3.17, "B2GP-PLYP-D3(BJ)": 3.19, "CCSD(T)": 3.09}, {"member": "e⁻ + RuF3(NH2) → RuF3 + NH2⁻", "note": "The singlet of RuF3(NH2) lies too close to its quintet to be sure of its spin. The triplet of RuF3(NH2) lies too close to its quintet to be sure of its spin.", "ωB97M-V": 1.61, "PBE0-D3(BJ)": 1.95, "r²SCAN-D4": 2.21, "B2GP-PLYP-D3(BJ)": 1.76, "CCSD(T)": 1.78}, {"member": "e⁻ + IrF3(NH2) → IrF3 + NH2⁻", "ωB97M-V": 2.37, "PBE0-D3(BJ)": 2.65, "r²SCAN-D4": 2.83, "B2GP-PLYP-D3(BJ)": 2.49, "CCSD(T)": 2.38}, {"member": "e⁻ + SiF3(NH2) → SiF3 + NH2⁻", "ωB97M-V": 4.48, "PBE0-D3(BJ)": 4.36, "r²SCAN-D4": 4.26, "B2GP-PLYP-D3(BJ)": 4.38, "CCSD(T)": 4.39}, {"member": "e⁻ + GeF3(NH2) → GeF3 + NH2⁻", "ωB97M-V": 3.15, "PBE0-D3(BJ)": 3.19, "r²SCAN-D4": 3.07, "B2GP-PLYP-D3(BJ)": 3.22, "CCSD(T)": 3.27}, {"member": "e⁻ + SnF3(NH2) → SnF3 + NH2⁻", "ωB97M-V": 2.43, "PBE0-D3(BJ)": 2.45, "r²SCAN-D4": 2.32, "B2GP-PLYP-D3(BJ)": 2.44, "CCSD(T)": 2.5}], "agreement": {"margin": 0.05, "all methods": {"on_each_member's_sign": {"agree": 11, "disagree": 0}, "on_each_pair's_order": {"agree": 47, "disagree": 6, "too_close_to_tell": 2}}, "PBE0-D3(BJ) against ωB97M-V": {"on_each_member's_sign": {"agree": 11, "disagree": 0}, "on_each_pair's_order": {"agree": 51, "disagree": 3, "too_close_to_tell": 1}, "mean_difference": 0.0873, "mean_absolute_difference_as_percent_of_the_mean_size": 4.6, "mean_absolute_difference_in_changes_between_members_as_percent_of_their_mean_size": 19.0}, "r²SCAN-D4 against ωB97M-V": {"on_each_member's_sign": {"agree": 11, "disagree": 0}, "on_each_pair's_order": {"agree": 48, "disagree": 5, "too_close_to_tell": 2}, "mean_difference": 0.135, "mean_absolute_difference_as_percent_of_the_mean_size": 7.6, "mean_absolute_difference_in_changes_between_members_as_percent_of_their_mean_size": 32.1}, "B2GP-PLYP-D3(BJ) against ωB97M-V": {"on_each_member's_sign": {"agree": 11, "disagree": 0}, "on_each_pair's_order": {"agree": 53, "disagree": 0, "too_close_to_tell": 2}, "mean_difference": 0.0573, "mean_absolute_difference_as_percent_of_the_mean_size": 2.6, "mean_absolute_difference_in_changes_between_members_as_percent_of_their_mean_size": 8.9}, "CCSD(T) against ωB97M-V": {"on_each_member's_sign": {"agree": 11, "disagree": 0}, "on_each_pair's_order": {"agree": 53, "disagree": 0, "too_close_to_tell": 2}, "mean_difference": 0.00727, "mean_absolute_difference_as_percent_of_the_mean_size": 2.9, "mean_absolute_difference_in_changes_between_members_as_percent_of_their_mean_size": 12.2}}}, {"quantity": "the threshold at 0 K of dissociative ionisation, in eV", "methods_and_checks": ["A threshold is the least energy that an electron has to bring for the parts at rest, with no barrier or resonance calculated, and a negative one means that the step gives out energy. Single points in PySCF, in a triple-zeta basis with diffuse functions (quadruple zeta for CCSD(T)), on ωB97X-D3(BJ) structures, with a shared spin–orbit shift and, unless the value is vertical, zero-point energy. A member may never have been made. Each ion has the lowest form that any start reached. Other isomers weren't searched for, and may lie lower. The check that follows covers only the members that are marked as within it. On 16 measured thresholds of dissociative ionisation (of halomethanes, three hydrides and three carbonyls), ωB97M-V is off by a mean of 0.25 eV (2.1%), which passes the limit of 3% that was set beforehand, as do its trends."], "members": [{"member": "e⁻ + TiF3(NH2) → TiF3⁺ + NH2 + 2 e⁻", "ωB97M-V": 12.88, "PBE0-D3(BJ)": 12.82, "r²SCAN-D4": 12.71, "B2GP-PLYP-D3(BJ)": 12.91, "CCSD(T)": 13.02}, {"member": "e⁻ + ZrF3(NH2) → ZrF3⁺ + NH2 + 2 e⁻", "ωB97M-V": 12.24, "PBE0-D3(BJ)": 12.17, "r²SCAN-D4": 12.05, "B2GP-PLYP-D3(BJ)": 12.3, "CCSD(T)": 12.31}, {"member": "e⁻ + HfF3(NH2) → HfF3⁺ + NH2 + 2 e⁻", "ωB97M-V": 12.67, "PBE0-D3(BJ)": 12.56, "r²SCAN-D4": 12.51, "B2GP-PLYP-D3(BJ)": 12.68, "CCSD(T)": 12.65}, {"member": "e⁻ + TaF3(NH2) → TaF3⁺ + NH2 + 2 e⁻", "ωB97M-V": 11.95, "PBE0-D3(BJ)": 11.89, "r²SCAN-D4": 11.82, "B2GP-PLYP-D3(BJ)": 11.91, "CCSD(T)": 11.87}, {"member": "e⁻ + MoF3(NH2) → MoF3⁺ + NH2 + 2 e⁻", "ωB97M-V": 12.41, "PBE0-D3(BJ)": 12.39, "r²SCAN-D4": 12.25, "B2GP-PLYP-D3(BJ)": 12.42, "CCSD(T)": 12.43}, {"member": "e⁻ + WF3(NH2) → WF3⁺ + NH2 + 2 e⁻", "note": "The methods disagree on the spin of WF3⁺: the triplet is lower in PBE0-D3(BJ) and B2GP-PLYP-D3(BJ), by up to 0.09 eV. The relaxed WF3⁺ is taken as the singlet in every method. In ωB97M-V, WF3⁺ is a mixture of spins (⟨S²⟩ is 0.47, against 0.00 for a pure singlet), and no energy is corrected for that.", "ωB97M-V": 12.18, "PBE0-D3(BJ)": 12.07, "r²SCAN-D4": 11.98, "B2GP-PLYP-D3(BJ)": 12.27, "CCSD(T)": 12.32}, {"member": "e⁻ + RuF3(NH2) → RuF3⁺ + NH2 + 2 e⁻", "note": "The methods disagree on the spin of RuF3⁺: the quintet is lower in PBE0-D3(BJ) and r²SCAN-D4, by up to 0.10 eV. The relaxed RuF3⁺ is taken as the triplet in every method. The singlet of RuF3(NH2) lies too close to its quintet to be sure of its spin. Its own record has more doubts.", "ωB97M-V": 12.99, "PBE0-D3(BJ)": 13.09, "r²SCAN-D4": 13.08, "B2GP-PLYP-D3(BJ)": 12.99, "CCSD(T)": 13.19}, {"member": "e⁻ + IrF3(NH2) → IrF3⁺ + NH2 + 2 e⁻", "note": "The methods disagree on the spin of IrF3⁺: the quartet is lower in PBE0-D3(BJ) and r²SCAN-D4, by up to 0.18 eV. The relaxed IrF3⁺ is taken as the doublet in every method. The spin–orbit shift, which is only rough for a transition metal's ions, is 0.36 eV for this value.", "ωB97M-V": 13.88, "PBE0-D3(BJ)": 13.93, "r²SCAN-D4": 13.99, "B2GP-PLYP-D3(BJ)": 13.88, "CCSD(T)": 13.93}, {"member": "e⁻ + SiF3(NH2) → SiF3⁺ + NH2 + 2 e⁻", "ωB97M-V": 14.15, "PBE0-D3(BJ)": 14.14, "r²SCAN-D4": 14.04, "B2GP-PLYP-D3(BJ)": 14.13, "CCSD(T)": 14.19}, {"member": "e⁻ + GeF3(NH2) → GeF3⁺ + NH2 + 2 e⁻", "ωB97M-V": 13.94, "PBE0-D3(BJ)": 13.88, "r²SCAN-D4": 13.8, "B2GP-PLYP-D3(BJ)": 13.95, "CCSD(T)": 14.02}, {"member": "e⁻ + SnF3(NH2) → SnF3⁺ + NH2 + 2 e⁻", "ωB97M-V": 13.25, "PBE0-D3(BJ)": 13.15, "r²SCAN-D4": 13.06, "B2GP-PLYP-D3(BJ)": 13.25, "CCSD(T)": 13.31}], "agreement": {"margin": 0.05, "all methods": {"on_each_member's_sign": {"agree": 11, "disagree": 0}, "on_each_pair's_order": {"agree": 51, "disagree": 1, "too_close_to_tell": 3}}, "PBE0-D3(BJ) against ωB97M-V": {"on_each_member's_sign": {"agree": 11, "disagree": 0}, "on_each_pair's_order": {"agree": 54, "disagree": 0, "too_close_to_tell": 1}, "mean_difference": -0.0409, "mean_absolute_difference_as_percent_of_the_mean_size": 0.5, "mean_absolute_difference_in_changes_between_members_as_percent_of_their_mean_size": 8.3}, "r²SCAN-D4 against ωB97M-V": {"on_each_member's_sign": {"agree": 11, "disagree": 0}, "on_each_pair's_order": {"agree": 52, "disagree": 1, "too_close_to_tell": 2}, "mean_difference": -0.114, "mean_absolute_difference_as_percent_of_the_mean_size": 1.2, "mean_absolute_difference_in_changes_between_members_as_percent_of_their_mean_size": 12.1}, "B2GP-PLYP-D3(BJ) against ωB97M-V": {"on_each_member's_sign": {"agree": 11, "disagree": 0}, "on_each_pair's_order": {"agree": 54, "disagree": 0, "too_close_to_tell": 1}, "mean_difference": 0.0136, "mean_absolute_difference_as_percent_of_the_mean_size": 0.2, "mean_absolute_difference_in_changes_between_members_as_percent_of_their_mean_size": 4.4}, "CCSD(T) against ωB97M-V": {"on_each_member's_sign": {"agree": 11, "disagree": 0}, "on_each_pair's_order": {"agree": 54, "disagree": 0, "too_close_to_tell": 1}, "mean_difference": 0.0636, "mean_absolute_difference_as_percent_of_the_mean_size": 0.6, "mean_absolute_difference_in_changes_between_members_as_percent_of_their_mean_size": 10.0}}}, {"quantity": "the threshold at 0 K of dissociative attachment, with the electron on what remains, in eV", "methods_and_checks": ["A threshold is the least energy that an electron has to bring for the parts at rest, with no barrier or resonance calculated, and a negative one means that the step gives out energy. Single points in PySCF, in a triple-zeta basis with diffuse functions (quadruple zeta for CCSD(T)), on ωB97X-D3(BJ) structures, with a shared spin–orbit shift and, unless the value is vertical, zero-point energy. A member may never have been made. Each ion has the lowest form that any start reached. Other isomers weren't searched for, and may lie lower. Thresholds of attachment aren't checked against measurements."], "members": [{"member": "e⁻ + TiF3(NH2) → TiF3⁻ + NH2", "note": "In the reference determinant of CCSD(T), TiF3⁻ is a mixture of spins (⟨S²⟩ is 0.57, against 0.00 for a pure singlet), which makes CCSD(T) less sure.", "ωB97M-V": 2.35, "PBE0-D3(BJ)": 2.56, "r²SCAN-D4": 2.8, "B2GP-PLYP-D3(BJ)": 2.64, "CCSD(T)": 2.64}, {"member": "e⁻ + ZrF3(NH2) → ZrF3⁻ + NH2", "ωB97M-V": 3.35, "PBE0-D3(BJ)": 3.35, "r²SCAN-D4": 3.37, "B2GP-PLYP-D3(BJ)": 3.34, "CCSD(T)": 3.25}, {"member": "e⁻ + HfF3(NH2) → HfF3⁻ + NH2", "ωB97M-V": 3.43, "PBE0-D3(BJ)": 3.39, "r²SCAN-D4": 3.44, "B2GP-PLYP-D3(BJ)": 3.4, "CCSD(T)": 3.29}, {"member": "e⁻ + TaF3(NH2) → TaF3⁻ + NH2", "ωB97M-V": 2.97, "PBE0-D3(BJ)": 3.05, "r²SCAN-D4": 3.08, "B2GP-PLYP-D3(BJ)": 2.98, "CCSD(T)": 2.84}, {"member": "e⁻ + MoF3(NH2) → MoF3⁻ + NH2", "note": "The triplet of MoF3⁻ lies too close to its quintet to be sure of its spin.", "ωB97M-V": 1.68, "PBE0-D3(BJ)": 1.67, "r²SCAN-D4": 1.76, "B2GP-PLYP-D3(BJ)": 1.7, "CCSD(T)": 1.6}, {"member": "e⁻ + WF3(NH2) → WF3⁻ + NH2", "ωB97M-V": 2.55, "PBE0-D3(BJ)": 2.46, "r²SCAN-D4": 2.59, "B2GP-PLYP-D3(BJ)": 2.59, "CCSD(T)": 2.51}, {"member": "e⁻ + RuF3(NH2) → RuF3⁻ + NH2", "note": "The singlet of RuF3(NH2) lies too close to its quintet to be sure of its spin. The triplet of RuF3(NH2) lies too close to its quintet to be sure of its spin.", "ωB97M-V": -0.71, "PBE0-D3(BJ)": -0.3, "r²SCAN-D4": 0.08, "B2GP-PLYP-D3(BJ)": -0.62, "CCSD(T)": -0.62}, {"member": "e⁻ + IrF3(NH2) → IrF3⁻ + NH2", "note": "The doublet of IrF3⁻ lies too close to its quartet to be sure of its spin.", "ωB97M-V": 0.09, "PBE0-D3(BJ)": 0.36, "r²SCAN-D4": 0.59, "B2GP-PLYP-D3(BJ)": 0.19, "CCSD(T)": 0.09}, {"member": "e⁻ + SiF3(NH2) → SiF3⁻ + NH2", "ωB97M-V": 2.61, "PBE0-D3(BJ)": 2.61, "r²SCAN-D4": 2.64, "B2GP-PLYP-D3(BJ)": 2.72, "CCSD(T)": 2.73}, {"member": "e⁻ + GeF3(NH2) → GeF3⁻ + NH2", "ωB97M-V": 0.01, "PBE0-D3(BJ)": 0.07, "r²SCAN-D4": -0.01, "B2GP-PLYP-D3(BJ)": 0.13, "CCSD(T)": 0.22}, {"member": "e⁻ + SnF3(NH2) → SnF3⁻ + NH2", "ωB97M-V": -1.04, "PBE0-D3(BJ)": -1.04, "r²SCAN-D4": -1.12, "B2GP-PLYP-D3(BJ)": -1.1, "CCSD(T)": -0.96}], "agreement": {"margin": 0.05, "all methods": {"on_each_member's_sign": {"agree": 9, "disagree": 1, "too_close_to_tell": 1}, "on_each_pair's_order": {"agree": 49, "disagree": 4, "too_close_to_tell": 2}}, "PBE0-D3(BJ) against ωB97M-V": {"on_each_member's_sign": {"agree": 10, "disagree": 0, "too_close_to_tell": 1}, "on_each_pair's_order": {"agree": 52, "disagree": 1, "too_close_to_tell": 2}, "mean_difference": 0.0809, "mean_absolute_difference_as_percent_of_the_mean_size": 5.6, "mean_absolute_difference_in_changes_between_members_as_percent_of_their_mean_size": 8.7}, "r²SCAN-D4 against ωB97M-V": {"on_each_member's_sign": {"agree": 9, "disagree": 1, "too_close_to_tell": 1}, "on_each_pair's_order": {"agree": 51, "disagree": 3, "too_close_to_tell": 1}, "mean_difference": 0.175, "mean_absolute_difference_as_percent_of_the_mean_size": 10.2, "mean_absolute_difference_in_changes_between_members_as_percent_of_their_mean_size": 14.9}, "B2GP-PLYP-D3(BJ) against ωB97M-V": {"on_each_member's_sign": {"agree": 10, "disagree": 0, "too_close_to_tell": 1}, "on_each_pair's_order": {"agree": 54, "disagree": 0, "too_close_to_tell": 1}, "mean_difference": 0.0618, "mean_absolute_difference_as_percent_of_the_mean_size": 4.2, "mean_absolute_difference_in_changes_between_members_as_percent_of_their_mean_size": 5.5}, "CCSD(T) against ωB97M-V": {"on_each_member's_sign": {"agree": 10, "disagree": 0, "too_close_to_tell": 1}, "on_each_pair's_order": {"agree": 52, "disagree": 2, "too_close_to_tell": 1}, "mean_difference": 0.0273, "mean_absolute_difference_as_percent_of_the_mean_size": 6.2, "mean_absolute_difference_in_changes_between_members_as_percent_of_their_mean_size": 8.7}}}]}